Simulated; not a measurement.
{"formula": "MnPO3F·2H2O", "space_group": "P-1", "property": "refractive index and optical absorption", "method": {"name": "r²SCAN+U+rVV10 by independent particles, moved to HSE06's gap, without excitons, local fields, phonons or spin–orbit coupling", "program": "dft", "known_error": "We have no test on magnets, and in our tests on 54 other crystals with direct gaps over 1.2 eV, it missed the refractive index measured below the gap by 3% on average."}, "notes": ["In a magnet one shift for all transitions is crude, and those within an ion's own shell, which colour many such crystals, are missing. Local fields would lower the index and the absorption most for light polarised perpendicular to its layers. In our tests on four layered semiconductors, that index less the one within the layers was 0.2 to 0.6 too high, so a large birefringence may be half the real one, and a small one many times too small or of the wrong sign.", "The onsets share the error of HSE06's gap. We have no test on such salts of divalent manganese, and in our tests on ten ionic halides without moments, to which it gave 4 to 6 eV, HSE06 was 1.1 to 2.6 eV narrower than the measured band gap.", "The remaining notes are on the crystal's structure and ground state.", "In our tests on oxides of divalent Mn or Ni, the gap in r²SCAN with a U was mostly too narrow, by up to 1.8 eV.", "r²SCAN+U+rVV10 can choose the wrong magnetic order, or give one to a crystal that really has none."], "values": {"refractive_index_at_long_wavelengths": 1.57, "electronic_permittivity": 2.47, "refractive_index_at_589_nm": 1.58, "refractive_index_at_589_nm_by_polarisation": {"at 21° from c": 1.55, "at 32° from a": 1.59, "at 23° from b": 1.6}, "birefringence_at_long_wavelengths": 0.048, "birefringence_at_589_nm": 0.049, "abbe_number": 76, "onset_of_direct_absorption_at_1_per_μm_eV": 6.47, "onset_above_band_gap_eV": 1.09, "onset_of_direct_absorption_at_10_per_μm_eV": 8.31, "direct_absorption_at_589_nm_per_μm": 0, "efficiency_of_an_ideal_solar_cell_0.5_μm_thick_by_direct_absorption_percent": 0.0}, "structure": {"cell": {"a": 5.436, "b": 5.663, "c": 7.891, "alpha": 80.63, "beta": 75.77, "gamma": 71.15}, "sites": [["Mn", "2i", 0.0288, 0.2987, 0.1799], ["H", "2i", 0.2223, 0.5768, 0.4689], ["H", "2i", 0.2334, 0.8397, 0.4803], ["H", "2i", 0.2843, 0.6687, 0.185], ["H", "2i", 0.4691, 0.3926, 0.1965], ["P", "2i", 0.3524, 0.0859, 0.7992], ["O", "2i", 0.1967, 0.6947, 0.5536], ["O", "2i", 0.2057, 0.316, 0.8995], ["O", "2i", 0.2549, 0.86, 0.8679], ["O", "2i", 0.2855, 0.499, 0.2343], ["O", "2i", 0.3482, 0.9725, 0.2346], ["F", "2i", 0.2793, 0.1687, 0.6117]], "relaxed_in": "r²SCAN+U+rVV10 (U = 1.7 eV on Mn)", "starting_structure": "a calculated one from the Materials Project"}, "ground_state": {"method": "r²SCAN+U+rVV10", "program": "dft", "energy_above_hull_meV_per_atom": 10, "magnetic_order": "antiferromagnetic"}, "notes_on_the_results": {"notes": ["Every transition is moved up by 1.18 eV, which makes the least direct gap 5.39 eV, as in HSE06. That is also its band gap, to within 0.02 eV.", "The transition across r²SCAN+U+rVV10's least direct gap is forbidden or nearly so: its Kane energy 2|p|²/m is under 0.01 eV. The first transition at that point whose mean Kane energy is 1 eV or more lies 2.30 eV higher.", "Direct absorption that is under 1 per μm, but can still matter in a thick piece, begins at the least direct gap of 5.39 eV.", "Some polarisation reaches 1 per μm at 6.43 eV, and at 6.75 eV all of them do, a spread of 0.31 eV. The first polarisation lies at 24° from b and the last nearly perpendicular to the ab plane, 87° apart. In between, the strongest absorption falls back to 1.8 per μm, at 6.61 eV."]}, "run_times": {"this_property": ["HSE06 single point with band energies (48 atoms, 18 k-points, bands at 6 k-points, spin-polarised): 90 s on 16 vCPUs (AMD EPYC).", "r²SCAN+U+rVV10 single point with independent-particle optics, 2 runs (48 atoms, 105 k-points, spin-polarised): 3.7 min (1 k-point for the optics, 91 empty bands) and 37 min (131 empty bands) on 16 vCPUs (AMD EPYC).", "Together these used 11 vCPU-hours."]}}